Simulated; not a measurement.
{"formula": "Zr2TiSi2", "space_group": "P4/mbm", "property": "orbital make-up of the electronic states", "method": {"name": "r²SCAN, with Löwdin's projections of the states", "program": "our DFT code", "known_error": "In our tests on 61 crystals, our DFT code and VASP agreed within 0.05 eV on a centre and 1 point on a share nine times in ten, but another choice of orbitals often changes a share by 10 to 60% of itself, and typically moves a centre by 0.1 eV, or by 0.3 for an early metal's d and 0.7 for a metal's p."}, "notes": ["Our DFT code projects the states on free atoms' orbitals, made orthogonal by Löwdin's method, and our own script averages over energy, so counts and shares are approximate.", "A shell's centre is the mean energy of the middle 80% of its filled states, over all its element's atoms, and its marks are the means around their 10% and 90% points. Its count includes its share of the bonds, so a formally empty shell has one too.", "Energies are from the Fermi level, and states are counted down to −17 eV. A shell may have gaps between its marks, so its centre is a mean and needn't be a level. Weight in a distant band can pull a mark far out, and the centre too.", "Densities of states are of both spins, and are converged to about 5%, except beside narrow peaks and in dips. Those at the Fermi level are averaged over about 0.1 eV, so beside a steep edge they take in its tail.", "The rest of the states lies in shells that aren't named, such as most elements' outer s, or in no orbital, as between the atoms. Most metals' empty p shells aren't projected on, so their neighbours' counts and shares take in part of that weight.", "The remaining notes are on the crystal's structure and ground state.", "r²SCAN can give a metal moments that are too large, or that the real one lacks, and can choose the wrong order."], "values": {"filled_shells": {"Zr 4d": {"electrons_per_atom": 3.2, "centre_eV": -2.06, "lower_mark_eV": -5.9, "upper_mark_eV": -0.5}, "Ti 3d": {"electrons_per_atom": 2.8, "centre_eV": -1.16, "lower_mark_eV": -3.7, "upper_mark_eV": -0.3}, "Si 3p": {"electrons_per_atom": 3.0, "centre_eV": -3.08, "lower_mark_eV": -5.7, "upper_mark_eV": -1.4}}, "states_at_the_fermi_level_per_eV_per_atom": 0.39, "mean_states_per_eV_per_atom_in_ranges_from_the_fermi_level": {"−1.5 to 0 eV": 0.78, "−0.3 to 0 eV": 0.56, "0 to 0.3 eV": 0.54, "0 to 1.5 eV": 0.52}, "shares_at_the_fermi_level_percent": {"Zr 4d": 45, "Ti 3d": 37, "Si 3p": 7, "the rest": 11}, "states_at_the_fermi_level_per_eV_per_atom_of_its_element": {"Zr 4d": 0.44, "Ti 3d": 0.72, "Si 3p": 0.067}}, "structure": {"cell": {"a": 6.87, "c": 3.765}, "sites": [["Zr", "4g", 0.1738, 0.6738, 0], ["Ti", "2b", 0, 0, 0.5], ["Si", "4h", 0.3744, 0.8744, 0.5]], "relaxed_in": "r²SCAN", "starting_structure": "a calculated one from the Alexandria database"}, "ground_state": {"method": "r²SCAN", "program": "our DFT code", "energy_above_hull_meV_per_atom": 21, "magnetic_order": "antiferromagnetic"}, "notes_on_the_results": {"notes": ["Within 1.5 eV of the Fermi level the density of states, per eV and atom and averaged over about 0.1 eV, is highest (0.98) at −0.50 eV. It stays above half of that from −1.53 to −0.12 eV, which reaches beyond those 1.5 eV. Within 1.5 eV of the Fermi level it is lowest (0.32) at +0.85 eV."]}, "run_times": {"this_property": ["Our DFT code, r²SCAN single point with density of states (20 atoms, 5×5×5 k-mesh, 900-point k-mesh for the density of states, spin-polarised): 42 s on 16 vCPUs (AMD EPYC)."]}}